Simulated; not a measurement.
{"formula": "MnSO4", "space_group": "Cmcm", "property": "relaxed structure and ground state", "method": {"name": "PBE", "program": "VASP 6.6.1", "in_general": "The crystal is relaxed with density functional theory in VASP, a plane-wave PAW code, using PBE, a GGA functional, with spin. DFT starts from a learned potential's guess (PET-MAD or PET-OMat) where that lies near the starting structure, and from the starting structure too where the guess goes far. A few collinear magnetic orders are tried wherever a moment survives, and the relaxation keeps the starting symmetry unless such an order lowers it. All this is at 0 K, for perfectly ordered crystals, without zero-point energy, spin–orbit coupling, a Hubbard U or long-range dispersion forces. VASP gives the energies, forces and stresses, and our own optimiser moves the atoms and the cell, with the stress corrected for the finite cutoff."}, "structure": {"cell": {"a": 5.332, "b": 8.195, "c": 6.92}, "sites": [["Mn", "4a", 0, 0, 0], ["S", "4c", 0, 0.3474, 0.25], ["O", "8f", 0, 0.2479, 0.072], ["O", "8g", 0.2306, 0.4554, 0.25]], "relaxed_in": "PBE", "starting_structure": "a measured one from the Crystallography Open Database", "before_relaxation": {"space_group": "Cmcm", "cell": {"a": 5.267, "b": 8.046, "c": 6.848}, "sites": [["Mn", "4a", 0, 0, 0], ["S", "4c", 0, 0.35, 0.25], ["O", "8f", 0, 0.25, 0.058], ["O", "8g", 0.25, 0.469, 0.25]]}}, "values": {"volume_Å3_per_atom": 12.6, "density_g_per_cm3": 3.32, "formation_energy_eV_per_atom": -1.4, "band_gap_eV": 2.41, "least_direct_gap_eV": 2.48, "magnetic_order": "antiferromagnetic", "net_spin_moment_μB_per_formula_unit": 0.0, "largest_atomic_spin_moment_μB": 4.12}, "measured": ["Measured at an unlisted temperature: a = 5.267 Å, b = 8.046 Å and c = 6.848 Å (Neues Jahrbuch für Mineralogie. Monatshefte, page 210, 1958; COD 1538523). The relaxed volume is 4.2% larger. In the measured cell, the relaxed fractional coordinates put every atom within 0.15 Å of its measured place. One S atom's 4 nearest O in the measured crystal lie at a mean of 1.58 Å, and in the relaxed one the same atoms lie at a mean of 1.50 Å. Either the calculation or the measurement may be at fault, since published coordinates are often much less sure than the cell."], "notes_on_the_results": {"notes": ["Relaxed MnSO₄: space group Cmcm, 12 atoms in the primitive cell, 12.60 Å³ per atom, 3.32 g/cm³", "Neighbours: Mn has 6 O (2 at 2.09 and 4 at 2.28 Å) [MnO₆ octahedron, angles 78 to 102°]. S has 4 O (2 at 1.48 and 2 at 1.51 Å). O1 has 1 S at 1.48 Å and 1 Mn at 2.09 Å (S–O–Mn 137°). O2 has 1 S at 1.51 Å and 2 Mn at 2.28 Å. The shortest Mn–Mn distance is 3.46 Å.", "Formation energy: −1.400 eV per atom, from α-Mn (space group I-43m, taken as ferrimagnetic, unlike the real metal), orthorhombic S₈ (space group Fddd) and O₂ molecules.", "Magnetism: antiferromagnetic, with no net moment. Spins are opposed in all of the Mn–Mn pairs at 3.46 Å and in none at 4.89 Å. The spins form alternating (001) layers, 3.5 Å apart. The moments within atomic spheres, whose radii are about 0.4 of each atom's shortest bond and so grow with it, are Mn ±4.12 μB.", "This is the lowest state found from nine collinear starts. On the structure relaxed from parallel spins, rougher runs with fewer k-points give the states these energies in meV per Mn, by the share of Mn–Mn pairs that are opposed: this order (all at 3.47 Å and none at 4.89 Å), −18.7; all at 3.47 Å and half at 4.89 Å, −17.1; half at 3.47 Å and half at 4.89 Å, −13.6; none at 3.47 Å and all at 4.89 Å, −11.6; parallel, 0. With each relaxed and with the full k-points, this state lies 19.0 meV per Mn below parallel spins. In the rougher runs, another order has nearly this one's energy, and a gap in PBE that is about 0.6 eV narrower. The list leaves out further states, from −10.5 up.", "Band gap (PBE): 2.41 eV, indirect, from the zone-boundary point k = (0.5, 0.5, 0.5) to the zone-boundary point k = (0, 1, 0.5). The least direct gap is 2.48 eV, at the zone-boundary point k = (0, 1, 0.5). Here k is in the reciprocal axes of the conventional cell."]}, "run_times": {"this_calculation": ["VASP, PBE single point, 5 runs (12 atoms, spin-polarised): from 37 s (32 k-points, light settings) to 97 s (144 k-points) on 16 vCPUs, summing to 5.8 min.", "VASP, PBE single point, 7 runs (24 atoms, 16 k-points, spin-polarised, light settings): 48 to 83 s each on 32 vCPUs (AMD EPYC), summing to 7.6 min.", "The learned potential PET-OMat, finite-difference Hessian to precondition DFT's relaxation, 2 runs (12 atoms): 8 to 9 s each on 4 vCPUs (AMD EPYC).", "VASP, PBE relaxation, 2 runs (12 atoms, spin-polarised): 2.1 min (144 k-points, 2 steps) and 3.3 min (45 k-points, 3 steps) on 16 vCPUs (AMD EPYC).", "VASP, PBE single point with band energies (12 atoms, 144 k-points, bands at 180 k-points, spin-polarised): 4.9 min on 16 vCPUs (AMD EPYC).", "Together these used 8.4 vCPU-hours."]}}